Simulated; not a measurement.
{"formula": "CoPt2", "space_group": "P-3m1", "property": "relaxed structure and formation energy", "method": {"name": "r²SCAN", "program": "our DFT code", "known_error": "On magnetic metals in our tests, it missed measured formation enthalpies by 0.08 eV per atom and volumes by 2% on average. Its competing phases and elements may have used any of our builds. Put on one zero, their energies agreed within 0.13 meV per atom in nine of ten, but about one magnetic run in fifty ended in another state."}, "notes": ["A learned potential took the relaxation's first steps, and DFT finished it. No distortion of lower symmetry was looked for, except any that an order of spins or orbitals brings, so the crystal may be unstable against one.", "The values with spin–orbit coupling rest on a further run, with no atom moved and the spins started along c. All the others leave it out. In our tests on six compounds, our DFT code and VASP differed by 0.01 eV per atom on average in the coupling's effect on the formation energy.", "The hull is built from a list of measured and predicted phases of these elements, in the same method. Most of those were relaxed by a learned potential and then loosely by DFT, which in a few left the potential's cell as it was.", "In our tests the cohesive energies of 22 transition metals missed by 0.4 eV per atom on average, and a compound carries its elements' errors in proportion.", "The states at the Fermi level are averaged over about 0.1 eV.", "The formation energy is relative to ferromagnetic fcc Co (lower in r²SCAN than its usual form) and fcc Pt.", "r²SCAN puts the magnetic metals Cr, Fe and Co too low in energy beside many of their compounds, so one that has been made can seem unstable, most of all where that element is among its competing phases. In our tests, the formation energies of CoSb, Co₂P, Zr₂Co, HfCo₂, FeGe, FeSi and Cr₃Si lay about 0.1 to 0.2 eV per atom above measured ones, but those of Pt's alloys with Cr or Fe (CrPt₃, FePt, FePt₃ and Fe₃Pt) lay about as far below.", "r²SCAN can give a metal moments that are too large, or that the real one lacks, and can choose the wrong order."], "structure": {"cell": {"a": 2.715, "c": 6.654}, "sites": [["Co", "1a", 0, 0, 0], ["Pt", "2d", "1/3", "2/3", 0.3143]], "relaxed_in": "r²SCAN", "before_relaxation": {"source": "a calculated one from the Alexandria database", "space_group": "P-3m1", "cell": {"a": 2.741, "c": 6.645}, "sites": [["Co", "1a", 0, 0, 0], ["Pt", "2d", "1/3", "2/3", 0.3156]]}}, "values": {"formation_energy_eV_per_atom": -0.113, "energy_above_hull_meV_per_atom": 40, "cohesive_energy_eV_per_atom": 5.48, "band_gap_eV": 0.0, "states_at_fermi_level_per_eV_per_atom": 0.84, "unenhanced_sommerfeld_coefficient_mJ_per_K2_per_mol_of_atoms": 1.97, "density_g_per_cm3": 17.56, "volume_Å3_per_atom": 14.16, "magnetic_order": "antiferromagnetic", "kind_of_order_is_decided_in_this_method": true, "net_moment_μB_per_formula_unit": 0.0, "formation_energy_with_spin_orbit_eV_per_atom": -0.097, "band_gap_with_spin_orbit_eV": 0.0, "states_at_fermi_level_with_spin_orbit_per_eV_per_atom": 0.83, "dimensions_of_bonding": 3, "is_polar": false, "nearest_neighbours_Å": {"Co–Pt": 2.61}, "neighbours": {"Co": "6 Pt at 2.61 Å and 6 Co at 2.71 Å [cuboctahedron]", "Pt": "3 Co at 2.61 Å and 9 Pt (6 at 2.71 and 3 at 2.93 Å) [cuboctahedron]"}, "lowest_mixture_of_other_formulas": [{"formula": "Co3Pt5", "space_group": "P4/mmm", "share_of_atoms": 0.727, "formation_energy_eV_per_atom": -0.149, "structure_is_from": "Alexandria"}, {"formula": "Co2Pt7", "space_group": "Fmmm", "share_of_atoms": 0.273, "formation_energy_eV_per_atom": -0.123, "structure_is_by_analogy": true}], "energy_above_that_mixture_meV_per_atom": 29}, "notes_on_the_results": {"notes": ["The crystal lies 40 meV per atom above another structure of this formula, one from Alexandria in space group I4/mmm. That structure has a formation energy of −0.152 eV per atom and 14.0 Å³ per atom, and is listed with 3 atoms in its primitive cell. On its own mesh of k-points, that structure's gap is zero in r²SCAN."]}, "run_times": {"relaxation_and_ground_state": ["The learned potential PET-OMat, first guess at the structure, which DFT may not use (3 atoms): 10 s on 4 vCPUs (AMD EPYC).", "Our DFT code, r²SCAN single point, 11 runs: from 5 s (3 atoms, 882 k-points, light settings) to 19 s (12 atoms, 225 k-points, spin-polarised, light settings) on 4 vCPUs (AMD EPYC), summing to 1.9 min.", "Our DFT code, r²SCAN single point, 5 runs (spin-polarised): from 12 s (12 atoms, 288 k-points, light settings) to 34 s (12 atoms, 560 k-points) on 16 vCPUs (AMD EPYC), summing to 89 s.", "Our DFT code, r²SCAN relaxation (3 atoms, 1,125 k-points, spin-polarised, 5 steps): 20 s on 4 vCPUs (AMD EPYC).", "Our DFT code, r²SCAN relaxation, 4 runs (spin-polarised): from 15 s (6 atoms, 2,304 k-points, 5 steps) to 36 s (12 atoms, 560 k-points, 4 steps) on 16 vCPUs (AMD EPYC), summing to 88 s.", "Our DFT code, r²SCAN single point (6 atoms, 486 k-points, spin-polarised, light settings): 33 s on 4 vCPUs (AMD EPYC).", "Our DFT code, r²SCAN single point with band energies (6 atoms, 2,304 k-points, bands at 231 k-points, spin-polarised): 15 s on 16 vCPUs (AMD EPYC).", "Our DFT code, r²SCAN single point with density of states (6 atoms, 324 k-points, 2,592-point k-mesh for the density of states, spin-polarised): 10 s on 16 vCPUs (AMD EPYC).", "Our DFT code, r²SCAN+SOC single point with density of states (6 atoms, 324 k-points, 2,592-point k-mesh for the density of states): 21 s on 16 vCPUs (AMD EPYC).", "Together these used 71 vCPU-minutes."]}}